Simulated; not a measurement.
{"material": "NiSi on Cd₂SeTe(001)", "family": "semiconductors under one contact", "design": {"semiconductor": "Cd2SeTe", "face": "(001)", "contact": "NiSi"}, "name": "NiSi on Cd₂SeTe(001)", "semiconductor": "Cd2SeTe", "semiconductor_face": "(001)", "contact": "NiSi", "contact_structure": "MnP type", "contact_space_group": "Pnma", "spin": "none, so any magnetic order is left out", "terminating_element": null, "segregated_element": null, "method": "Periodic cells of alternating semiconductor and contact, each with two interfaces and its own orientation of the contact, which takes the strain. The learned potential PET-MAD chose each cell's endings and arrangement. Our DFT code then relaxed all but the semiconductor's middle in r²SCAN (PAW, 480 eV). A barrier joins r²SCAN's Fermi level to the bulk's HSE06 band edges through the electrostatic potential in that middle, with spin–orbit coupling in the valence edge. It and the interface energy are means of the cell's two interfaces. The interface energy is against the bulk semiconductor and the strained contact, whose strain energy is the learned potential's, at the chemical potentials given, which are in the middle of any range that is left free, and against the pure element for any added atoms. That with no reservoir has each cell at the potentials that favour it least, of those that the two crystals allow with the difference between the two mixed elements held as given. A relaxation has settled once its forces are under 0.12 eV/Å and the next step promises under 0.03 eV, or once they are under 0.35 eV/Å and two steps have gained under 0.03 eV.", "check_against_measurements": {"summary": "The calculated electron barriers were compared with 84 published values, for cleanly laid metals and a few silicides on 16 semiconductors, and their difference between two semiconductors under one contact was 0.42 eV off (root mean square), or 0.38 eV without two partly finished cases. Diamond, SiC, GaN and ZnO were then set aside, as their barriers had been 0.6 to 1.2 eV off in separate checks of changing the contact, and on the other eleven it was 0.30 eV off, against 0.58 eV for predicting none, with barriers that were 0.16 eV too low on average, and nearly 0.4 eV on ZnS, ZnTe and CdTe. The difference between two contacts on one III–V crystal was worse than predicting none, and so was that between two nitrides or other such compounds on Si or Ge. On Ge, counting a later comparison, six of the seven contacts that were calculated under 0.35 eV measure 0.49 to 0.60. The ordered alloys, InAs, GaSb, AlSb, AlP, BP, BAs, BeTe, CdSe, the polar faces of CdS, compound contacts on any of these but Si and Ge, hole barriers, interface energies and the effect of changing the face are unchecked.", "properties": {"electron barrier": {"bar": "missed, with an error in a change of 0.42 eV, against a bar of 0.40 and 1.50 for predicting no change, once two partly finished cases are counted", "least_change_taken_as_resolved": "0.45 eV"}}, "failed": {"a barrier's change between two contacts on one III–V crystal": "an error in a change of 0.22 eV, against a bar of 0.40 and 0.17 for predicting no change", "a barrier's change between two nitrides or other such compounds on Si or Ge": "an error in a change of 0.36 eV, against a bar of 0.40 and 0.26 for predicting no change"}}, "notes": ["every interface is clean and at 0 K; the search lets the outer 3 to 4 Å of each crystal mix, which for a reactive metal can take up most or all of the contact, as that may be only 11 Å thick", "the search is short and can miss the lowest arrangement, and the barriers have no image lowering or band bending", "the k-mesh is shifted to leave out the zone's centre, so states at a band's very edge aren't sampled; a negative barrier means that the Fermi level lies in the band, and its size is rough", "VASP supplied the band edges' small steps from the k-mesh to the true extrema, and the spin–orbit shift", "the two mixed elements' chemical potentials differ as the energies of formation of CdSe and CdTe do, or as nearly as the contact allows", "Cd₂SeTe is an ordered crystal, which stands for the alloy with equal parts", "a parent compound's calculated gap is 0.2 to 0.4 eV too narrow, so this crystal's is probably narrower than the real alloy's"], "caution": "Some of these results are doubtful; see the notes after them.", "electron_barrier_eV": 0.12, "hole_barrier_eV": 0.98, "hse06_band_gap_eV": 1.1, "interface_energy_J_per_m2": 1.3, "interface_energy_with_no_reservoir_J_per_m2": 2.0, "values_are": "means over the cells", "cells_without_a_result": 0, "barrier_standard_error_eV": 0.17, "barrier_standard_error_is": "from the difference between a cell's two interfaces", "chemical_potentials_against_the_elements_eV": {"Cd": -0.55, "Se": -0.95, "Te": -0.55, "Ni": -0.48, "Si": -0.48}, "cells": [{"contact_face": "(001)", "contact_strains_percent": [3.9, -4.9], "area_angstrom2": 101.3, "formula": "Cd40Ni60Se20Si48Te26", "electron_barrier_eV": 0.02, "hole_barrier_eV": 1.07, "interface_energy_J_per_m2": 1.24, "rough_electron_barriers_at_the_semiconductors_upper_and_lower_faces_from_the_field_in_its_middle_eV": [0.31, -0.27], "depth_of_the_deepest_atom_whose_bonding_differs_from_the_bulks_angstrom": 4.9, "k_mesh": [4, 2, 1], "largest_force_eV_per_angstrom": 0.08, "relaxation_settled": true, "thickest_mixed_layer_angstrom": 0.0, "contact_atoms": 108, "contact_atoms_over_3.6_angstrom_from_the_semiconductors": 70, "structure_from_the_learned_potential": {"lattice_angstrom": [[4.5, 4.501, 0.0], [-13.501, 9.002, 0.0], [-4.252, 3.207, 39.823]], "species": ["Ni", "Ni", "Ni", "Ni", "Ni", "Ni", "Si", "Si", "Si", "Si", "Si", "Si", "Si", "Si", "Si", "Si", "Si", "Si", "Ni", "Ni", "Ni", "Ni", "Ni", "Ni", "Ni", "Ni", "Ni", "Ni", "Ni", "Ni", "Te", "Te", "Te", "Te", "Te", "Te", "Cd", "Cd", "Cd", "Cd", "Cd", "Se", "Se", "Se", "Se", "Se", "Cd", "Cd", "Cd", "Cd", "Cd", "Te", "Te", "Te", "Te", "Te", "Cd", "Cd", "Cd", "Cd", "Cd", "Se", "Se", "Se", "Se", "Se", "Cd", "Cd", "Cd", "Cd", "Cd", "Te", "Te", "Te", "Te", "Te", "Cd", "Cd", "Cd", "Cd", "Cd", "Se", "Se", "Se", "Se", "Se", "Cd", "Cd", "Cd", "Cd", "Cd", "Te", "Te", "Te", "Te", "Te", "Cd", "Cd", "Cd", "Cd", "Cd", "Se", "Se", "Se", "Se", "Se", "Cd", "Cd", "Cd", "Te", "Cd", "Cd", "Te", "Te", "Te", "Te", "Ni", "Ni", "Ni", "Ni", "Ni", "Ni", "Ni", "Ni", "Ni", "Ni", "Ni", "Ni", "Si", "Si", "Si", "Si", "Si", "Si", "Si", "Si", "Si", "Si", "Si", "Si", "Ni", "Ni", "Ni", "Ni", "Ni", "Ni", "Ni", "Ni", "Ni", "Ni", "Ni", "Ni", "Si", "Si", "Si", "Si", "Si", "Si", "Si", "Si", "Si", "Si", "Si", "Si", "Ni", "Ni", "Ni", "Ni", "Ni", "Ni", "Ni", "Ni", "Ni", "Ni", "Ni", "Ni", "Si", "Si", "Si", "Si", "Si", "Si", "Si", "Si", "Si", "Si", "Si", "Si", "Ni", "Ni", "Ni", "Ni", "Ni", "Ni"], "cartesian_positions_angstrom": [[-6.677, 4.644, -15.365], [-0.731, 3.169, -15.31], [1.56, 5.443, -15.32], [-8.2, 10.671, -15.303], [-10.492, 8.432, -15.289], [-4.481, 6.968, -15.28], [-4.414, 4.652, -14.66], [1.563, 3.148, -14.624], [-2.173, 6.879, -14.622], [-8.163, 8.397, -14.595], [-0.702, 0.905, -14.561], [-5.938, 10.632, -14.569], [-7.873, 5.855, -13.959], [-9.449, 11.913, -13.903], [0.335, 6.649, -13.879], [-1.892, 4.386, -13.762], [-11.678, 9.606, -13.728], [-5.682, 8.161, -13.689], [0.363, 4.42, -13.212], [-9.381, 9.666, -13.178], [-3.374, 8.15, -13.177], [-5.654, 5.848, -13.179], [-7.246, 11.813, -13.118], [-1.943, 2.124, -13.096], [-3.774, 3.955, -12.612], [2.301, 2.506, -12.567], [-1.437, 6.249, -12.559], [-0.059, 0.142, -12.506], [-7.548, 7.548, -12.521], [-5.062, 10.025, -12.513], [-9.846, 7.813, -11.454], [-3.726, 6.195, -11.401], [0.044, 2.487, -11.356], [-7.287, 5.287, -11.23], [-9.103, 11.364, -11.055], [0.476, 6.556, -10.874], [-6.248, 8.807, -10.563], [-0.146, 0.264, -9.5], [-4.535, 4.362, -9.138], [-0.004, 4.336, -9.123], [-9.264, 9.185, -8.946], [-11.562, 9.037, -7.776], [-6.754, 4.49, -7.802], [-6.868, 9.01, -7.926], [2.294, 4.492, -7.823], [-2.222, 4.48, -7.779], [-6.75, 11.252, -6.324], [-2.25, 6.751, -6.324], [-6.75, 6.751, -6.324], [-11.251, 11.252, -6.324], [-2.25, 2.25, -6.324], [-9.0, 6.751, -4.631], [0.0, 6.751, -4.631], [-4.5, 6.751, -4.631], [-9.0, 11.252, -4.631], [0.0, 2.25, -4.631], [-9.0, 9.002, -2.94], [-4.5, 4.501, -2.94], [-4.5, 9.002, -2.94], [0.0, 0.0, -2.94], [0.0, 4.501, -2.94], [-11.251, 9.002, -1.47], [-6.75, 4.501, -1.47], [-6.75, 9.002, -1.47], [2.25, 4.501, -1.47], [-2.25, 4.501, -1.47], [-6.75, 11.252, 0.0], [-2.25, 6.751, 0.0], [-6.75, 6.751, 0.0], [-11.251, 11.252, 0.0], [-2.25, 2.25, 0.0], [-9.0, 6.751, 1.693], [0.0, 6.751, 1.693], [-4.5, 6.751, 1.693], [-9.0, 11.252, 1.693], [0.0, 2.25, 1.693], [-9.0, 9.002, 3.384], [-4.5, 4.501, 3.384], [-4.5, 9.002, 3.384], [0.0, 0.0, 3.384], [0.0, 4.501, 3.384], [-11.251, 9.002, 4.854], [-6.75, 4.501, 4.854], [-6.75, 9.002, 4.854], [2.25, 4.501, 4.854], [-2.25, 4.501, 4.854], [-6.75, 11.252, 6.324], [-2.25, 6.751, 6.324], [-6.75, 6.751, 6.324], [-11.251, 11.252, 6.324], [-2.25, 2.25, 6.324], [-8.991, 6.692, 8.065], [-0.01, 6.753, 7.995], [-4.508, 6.813, 8.06], [-9.003, 11.162, 8.004], [0.005, 2.233, 7.973], [4.333, 4.449, 9.589], [0.064, 4.476, 9.643], [-4.537, 4.517, 9.679], [-8.769, 8.923, 9.763], [-4.575, 8.987, 9.915], [-11.257, 8.938, 10.927], [-2.202, 4.224, 11.13], [-6.732, 4.598, 11.194], [2.213, 4.79, 11.154], [-6.788, 9.428, 11.456], [2.253, 2.344, 11.739], [-2.024, 6.692, 11.888], [-11.03, 7.678, 13.256], [-4.532, 5.985, 13.594], [-2.518, 3.873, 13.849], [-7.322, 8.636, 13.896], [-0.118, 1.583, 13.986], [-0.13, 6.06, 14.206], [-9.87, 11.286, 14.286], [-3.957, 9.889, 14.292], [-9.796, 9.019, 15.35], [-0.233, 3.75, 15.388], [-2.307, 1.65, 15.392], [-7.616, 11.229, 15.39], [-3.881, 7.572, 15.428], [-6.141, 5.324, 15.437], [3.992, 4.27, 15.975], [1.652, 1.935, 15.981], [-2.026, 5.732, 16.014], [-4.304, 3.45, 16.025], [-7.999, 7.203, 16.053], [-5.772, 9.434, 16.062], [-10.272, 7.196, 16.572], [1.694, 4.232, 16.569], [-2.04, 7.973, 16.652], [-4.294, 5.728, 16.658], [-8.02, 9.437, 16.666], [-0.56, 1.992, 16.764], [-10.56, 9.715, 17.416], [-8.302, 11.986, 17.44], [-3.067, 2.238, 17.474], [-0.816, 4.498, 17.471], [-4.538, 8.228, 17.504], [-6.795, 5.968, 17.508], [2.882, 3.029, 18.118], [-3.094, 4.52, 18.154], [0.676, 0.751, 18.164], [-6.833, 8.254, 18.166], [-4.598, 10.536, 18.189], [-0.847, 6.77, 18.196], [1.022, 4.901, 18.825], [-2.715, 8.645, 18.872], [-10.97, 7.903, 18.826], [-1.232, 2.661, 18.875], [-4.959, 6.396, 18.868], [-8.745, 10.156, 18.823], [3.318, 4.846, 19.479], [-4.918, 4.101, 19.503], [-8.676, 7.862, 19.493], [1.074, 2.606, 19.49], [-2.673, 6.344, 19.509], [-6.435, 10.104, 19.482], [-9.957, 11.378, 20.31], [-0.186, 6.107, 20.344], [-3.939, 9.865, 20.351], [-12.178, 9.104, 20.334], [-2.444, 3.868, 20.354], [-6.19, 7.618, 20.334], [-7.665, 11.295, 20.983], [2.105, 6.048, 20.996], [-6.127, 5.323, 20.998], [-9.87, 9.091, 20.992], [-0.131, 3.818, 21.006], [-3.895, 7.549, 21.006], [3.986, 4.189, 21.668], [-4.262, 3.431, 21.685], [-8.006, 7.2, 21.678], [1.735, 1.937, 21.676], [-2.008, 5.684, 21.696], [-5.767, 9.428, 21.676], [1.692, 4.227, 22.354], [-2.069, 7.998, 22.32], [-10.318, 7.239, 22.289], [-0.578, 1.996, 22.333], [-4.307, 5.724, 22.353], [-8.062, 9.492, 22.363], [-8.308, 11.972, 23.169], [-3.05, 2.214, 23.182], [-6.802, 5.979, 23.172], [-10.547, 9.737, 23.182], [-0.811, 4.473, 23.208], [-4.544, 8.214, 23.187], [2.911, 3.026, 23.856], [-0.85, 6.8, 23.812], [-4.607, 10.516, 23.789], [0.628, 0.778, 23.812], [-3.122, 4.498, 23.868], [-6.83, 8.271, 23.833]]}, "structure_relaxed_in_r2scan": {"lattice_angstrom": [[4.5, 4.501, 0.0], [-13.501, 9.002, 0.0], [-4.252, 3.209, 39.806]], "species": ["Ni", "Ni", "Ni", "Ni", "Ni", "Ni", "Si", "Si", "Si", "Si", "Si", "Si", "Si", "Si", "Si", "Si", "Si", "Si", "Ni", "Ni", "Ni", "Ni", "Ni", "Ni", "Ni", "Ni", "Ni", "Ni", "Ni", "Ni", "Te", "Te", "Te", "Te", "Te", "Te", "Cd", "Cd", "Cd", "Cd", "Cd", "Se", "Se", "Se", "Se", "Se", "Cd", "Cd", "Cd", "Cd", "Cd", "Te", "Te", "Te", "Te", "Te", "Cd", "Cd", "Cd", "Cd", "Cd", "Se", "Se", "Se", "Se", "Se", "Cd", "Cd", "Cd", "Cd", "Cd", "Te", "Te", "Te", "Te", "Te", "Cd", "Cd", "Cd", "Cd", "Cd", "Se", "Se", "Se", "Se", "Se", "Cd", "Cd", "Cd", "Cd", "Cd", "Te", "Te", "Te", "Te", "Te", "Cd", "Cd", "Cd", "Cd", "Cd", "Se", "Se", "Se", "Se", "Se", "Cd", "Cd", "Cd", "Te", "Cd", "Cd", "Te", "Te", "Te", "Te", "Ni", "Ni", "Ni", "Ni", "Ni", "Ni", "Ni", "Ni", "Ni", "Ni", "Ni", "Ni", "Si", "Si", "Si", "Si", "Si", "Si", "Si", "Si", "Si", "Si", "Si", "Si", "Ni", "Ni", "Ni", "Ni", "Ni", "Ni", "Ni", "Ni", "Ni", "Ni", "Ni", "Ni", "Si", "Si", "Si", "Si", "Si", "Si", "Si", "Si", "Si", "Si", "Si", "Si", "Ni", "Ni", "Ni", "Ni", "Ni", "Ni", "Ni", "Ni", "Ni", "Ni", "Ni", "Ni", "Si", "Si", "Si", "Si", "Si", "Si", "Si", "Si", "Si", "Si", "Si", "Si", "Ni", "Ni", "Ni", "Ni", "Ni", "Ni"], "cartesian_positions_angstrom": [[-6.696, 4.665, -15.336], [-0.713, 3.182, -15.297], [1.542, 5.427, -15.305], [-8.212, 10.671, -15.308], [-10.484, 8.442, -15.295], [-4.469, 6.946, -15.288], [-4.432, 4.643, -14.649], [1.568, 3.153, -14.619], [-2.166, 6.89, -14.618], [-8.156, 8.402, -14.621], [-0.723, 0.906, -14.569], [-5.943, 10.633, -14.597], [-7.914, 5.91, -13.931], [-9.45, 11.91, -13.897], [0.327, 6.659, -13.864], [-1.886, 4.37, -13.756], [-11.671, 9.602, -13.737], [-5.648, 8.133, -13.728], [0.378, 4.435, -13.201], [-9.377, 9.656, -13.18], [-3.336, 8.183, -13.187], [-5.681, 5.825, -13.18], [-7.234, 11.828, -13.135], [-1.96, 2.104, -13.102], [-3.764, 3.974, -12.602], [2.291, 2.485, -12.567], [-1.456, 6.229, -12.556], [-0.046, 0.154, -12.514], [-7.491, 7.635, -12.53], [-5.131, 9.974, -12.527], [-9.817, 7.788, -11.476], [-3.733, 6.21, -11.389], [0.041, 2.485, -11.354], [-7.354, 5.363, -11.254], [-9.116, 11.373, -11.07], [0.504, 6.528, -10.913], [-6.228, 8.788, -10.529], [-0.131, 0.267, -9.484], [-4.541, 4.328, -9.146], [-0.006, 4.33, -9.105], [-9.244, 9.165, -8.944], [-11.54, 9.034, -7.76], [-6.754, 4.484, -7.791], [-6.864, 9.013, -7.884], [2.292, 4.491, -7.807], [-2.23, 4.48, -7.766], [-6.75, 11.252, -6.324], [-2.25, 6.751, -6.324], [-6.75, 6.751, -6.324], [-11.251, 11.252, -6.324], [-2.25, 2.25, -6.324], [-9.0, 6.751, -4.631], [0.0, 6.751, -4.631], [-4.5, 6.751, -4.631], [-9.0, 11.252, -4.631], [0.0, 2.25, -4.631], [-9.0, 9.002, -2.94], [-4.5, 4.501, -2.94], [-4.5, 9.002, -2.94], [0.0, 0.0, -2.94], [0.0, 4.501, -2.94], [-11.251, 9.002, -1.47], [-6.75, 4.501, -1.47], [-6.75, 9.002, -1.47], [2.25, 4.501, -1.47], [-2.25, 4.501, -1.47], [-6.75, 11.252, 0.0], [-2.25, 6.751, 0.0], [-6.75, 6.751, 0.0], [-11.251, 11.252, 0.0], [-2.25, 2.25, 0.0], [-9.0, 6.751, 1.693], [0.0, 6.751, 1.693], [-4.5, 6.751, 1.693], [-9.0, 11.252, 1.693], [0.0, 2.25, 1.693], [-9.0, 9.002, 3.384], [-4.5, 4.501, 3.384], [-4.5, 9.002, 3.384], [0.0, 0.0, 3.384], [0.0, 4.501, 3.384], [-11.251, 9.002, 4.854], [-6.75, 4.501, 4.854], [-6.75, 9.002, 4.854], [2.25, 4.501, 4.854], [-2.25, 4.501, 4.854], [-6.75, 11.252, 6.324], [-2.25, 6.751, 6.324], [-6.75, 6.751, 6.324], [-11.251, 11.252, 6.324], [-2.25, 2.25, 6.324], [-8.993, 6.69, 8.057], [-0.008, 6.748, 7.982], [-4.506, 6.809, 8.05], [-9.0, 11.155, 7.997], [0.006, 2.231, 7.963], [4.316, 4.445, 9.585], [0.057, 4.474, 9.644], [-4.526, 4.508, 9.675], [-8.783, 8.918, 9.772], [-4.57, 8.987, 9.915], [-11.273, 8.949, 10.908], [-2.195, 4.221, 11.123], [-6.716, 4.605, 11.169], [2.206, 4.786, 11.142], [-6.786, 9.404, 11.445], [2.214, 2.347, 11.774], [-2.066, 6.695, 11.876], [-11.028, 7.689, 13.236], [-4.508, 5.954, 13.63], [-2.488, 3.869, 13.905], [-7.136, 8.559, 13.915], [-0.128, 1.602, 14.006], [-0.117, 6.053, 14.204], [-9.867, 11.291, 14.311], [-3.964, 9.896, 14.311], [-9.869, 9.0, 15.378], [-0.205, 3.763, 15.415], [-2.317, 1.636, 15.418], [-7.588, 11.285, 15.405], [-3.862, 7.59, 15.451], [-6.163, 5.297, 15.45], [3.987, 4.271, 16.001], [1.648, 1.938, 16.003], [-2.007, 5.737, 16.029], [-4.308, 3.43, 16.038], [-7.964, 7.238, 16.053], [-5.803, 9.399, 16.076], [-10.222, 7.151, 16.57], [1.702, 4.23, 16.592], [-2.034, 7.967, 16.663], [-4.29, 5.719, 16.629], [-8.038, 9.453, 16.627], [-0.564, 2.0, 16.776], [-10.565, 9.713, 17.429], [-8.297, 11.98, 17.446], [-3.063, 2.248, 17.496], [-0.822, 4.496, 17.495], [-4.554, 8.226, 17.511], [-6.804, 5.995, 17.5], [2.891, 3.025, 18.123], [-3.103, 4.533, 18.151], [0.678, 0.743, 18.155], [-6.832, 8.275, 18.173], [-4.602, 10.52, 18.195], [-0.85, 6.772, 18.208], [1.018, 4.909, 18.845], [-2.715, 8.663, 18.87], [-10.972, 7.902, 18.829], [-1.238, 2.666, 18.895], [-4.971, 6.386, 18.874], [-8.747, 10.154, 18.82], [3.316, 4.846, 19.476], [-4.926, 4.106, 19.503], [-8.673, 7.854, 19.48], [1.077, 2.606, 19.48], [-2.686, 6.358, 19.5], [-6.435, 10.107, 19.484], [-9.94, 11.36, 20.317], [-0.19, 6.113, 20.358], [-3.944, 9.872, 20.359], [-12.186, 9.111, 20.33], [-2.446, 3.873, 20.359], [-6.192, 7.615, 20.333], [-7.644, 11.318, 20.981], [2.106, 6.058, 20.987], [-6.144, 5.323, 21.002], [-9.892, 9.063, 20.982], [-0.136, 3.818, 20.991], [-3.895, 7.567, 21.003], [3.98, 4.182, 21.659], [-4.265, 3.447, 21.68], [-8.004, 7.204, 21.679], [1.742, 1.943, 21.665], [-2.024, 5.69, 21.685], [-5.779, 9.429, 21.674], [1.69, 4.233, 22.32], [-2.068, 7.996, 22.314], [-10.314, 7.237, 22.301], [-0.571, 1.993, 22.305], [-4.313, 5.733, 22.338], [-8.067, 9.491, 22.324], [-8.303, 11.974, 23.163], [-3.048, 2.223, 23.166], [-6.799, 5.983, 23.182], [-10.548, 9.734, 23.17], [-0.818, 4.477, 23.181], [-4.559, 8.223, 23.178], [2.913, 3.029, 23.815], [-0.845, 6.796, 23.787], [-4.605, 10.522, 23.775], [0.628, 0.787, 23.785], [-3.124, 4.502, 23.852], [-6.849, 8.28, 23.824]]}}, {"contact_face": "(001)", "contact_strains_percent": [0.2, -1.5], "area_angstrom2": 101.3, "formula": "Cd45Ni72Se26Si61Te25", "electron_barrier_eV": 0.22, "hole_barrier_eV": 0.88, "interface_energy_J_per_m2": 1.36, "rough_electron_barriers_at_the_semiconductors_upper_and_lower_faces_from_the_field_in_its_middle_eV": [0.39, 0.05], "k_mesh": [4, 4, 1], "largest_force_eV_per_angstrom": 0.061, "relaxation_settled": true, "thickest_mixed_layer_angstrom": 0.0, "contact_atoms": 133, "contact_atoms_over_3.6_angstrom_from_the_semiconductors": 91, "structure_from_the_learned_potential": {"lattice_angstrom": [[-9.0, 4.501, 0.0], [-4.5, -9.002, 0.0], [1.203, -2.907, 45.685]], "species": ["Ni", "Ni", "Ni", "Ni", "Ni", "Ni", "Si", "Si", "Si", "Si", "Si", "Si", "Si", "Si", "Si", "Si", "Si", "Si", "Ni", "Ni", "Ni", "Ni", "Ni", "Ni", "Ni", "Ni", "Ni", "Ni", "Ni", "Ni", "Se", "Se", "Se", "Cd", "Se", "Se", "Cd", "Se", "Cd", "Cd", "Cd", "Cd", "Te", "Te", "Te", "Te", "Te", "Cd", "Cd", "Cd", "Cd", "Cd", "Se", "Se", "Se", "Se", "Se", "Cd", "Cd", "Cd", "Cd", "Cd", "Te", "Te", "Te", "Te", "Te", "Cd", "Cd", "Cd", "Cd", "Cd", "Se", "Se", "Se", "Se", "Se", "Cd", "Cd", "Cd", "Cd", "Cd", "Te", "Te", "Te", "Te", "Te", "Cd", "Cd", "Cd", "Cd", "Cd", "Se", "Se", "Se", "Se", "Se", "Cd", "Cd", "Cd", "Cd", "Cd", "Te", "Te", "Te", "Te", "Te", "Cd", "Cd", "Cd", "Cd", "Cd", "Se", "Se", "Se", "Se", "Se", "Cd", "Cd", "Cd", "Te", "Cd", "Te", "Te", "Te", "Te", "Si", "Ni", "Ni", "Ni", "Ni", "Ni", "Ni", "Ni", "Ni", "Ni", "Ni", "Ni", "Ni", "Si", "Si", "Si", "Si", "Si", "Si", "Si", "Si", "Si", "Si", "Si", "Si", "Ni", "Ni", "Ni", "Ni", "Ni", "Ni", "Ni", "Ni", "Ni", "Ni", "Ni", "Ni", "Si", "Si", "Si", "Si", "Si", "Si", "Si", "Si", "Si", "Si", "Si", "Si", "Ni", "Ni", "Ni", "Ni", "Ni", "Ni", "Ni", "Ni", "Ni", "Ni", "Ni", "Ni", "Si", "Si", "Si", "Si", "Si", "Si", "Si", "Si", "Si", "Si", "Si", "Si", "Ni", "Ni", "Ni", "Ni", "Ni", "Ni", "Ni", "Ni", "Ni", "Ni", "Ni", "Ni", "Si", "Si", "Si", "Si", "Si", "Si", "Si", "Si", "Si", "Si", "Si", "Si", "Ni", "Ni", "Ni", "Ni", "Ni", "Ni"], "cartesian_positions_angstrom": [[-6.494, -1.109, -18.507], [-5.675, -7.13, -18.488], [-8.721, -5.606, -18.452], [-11.784, -4.125, -18.431], [-9.457, 0.38, -18.43], [-3.48, -2.594, -18.431], [-6.524, -4.971, -17.886], [-9.569, -3.502, -17.836], [-3.508, -6.449, -17.829], [-7.273, 1.03, -17.829], [-4.291, -0.464, -17.831], [-1.29, -2.004, -17.716], [-4.912, 1.933, -16.912], [-1.969, 0.481, -16.882], [-7.236, -2.582, -16.9], [-4.227, -4.026, -16.878], [-10.156, -1.081, -16.866], [-7.992, 3.387, -16.785], [-7.269, -6.439, -16.374], [-5.102, -1.934, -16.368], [-10.294, -5.012, -16.314], [-7.954, -0.478, -16.314], [-4.27, -7.903, -16.278], [-2.038, -3.515, -16.241], [-6.157, -4.221, -15.783], [-9.178, -2.741, -15.74], [-3.151, -5.68, -15.715], [-0.951, -1.11, -15.685], [-6.797, 1.72, -15.703], [-3.927, 0.311, -15.706], [-5.432, -6.271, -14.874], [-11.307, -3.422, -14.805], [-6.099, -0.426, -14.776], [-8.952, 1.254, -14.378], [-7.88, -3.991, -14.188], [-2.422, -0.432, -13.972], [-9.758, -6.124, -13.916], [-2.407, -4.22, -13.888], [-6.741, -2.109, -12.707], [-6.512, -7.236, -12.52], [-11.101, -1.995, -12.504], [-2.374, -2.207, -12.014], [-8.984, -6.739, -11.205], [-8.732, 2.2, -11.183], [-4.352, -6.809, -10.848], [-8.906, -2.149, -10.86], [-4.766, -2.289, -10.738], [-9.014, -4.552, -9.386], [-8.944, 4.329, -9.307], [-4.548, 0.114, -9.288], [-9.005, 0.167, -9.265], [-4.567, -4.599, -9.131], [-11.207, -4.525, -7.82], [-11.252, 0.015, -7.794], [-6.844, -4.524, -7.778], [-6.76, 0.031, -7.782], [-2.246, -0.003, -7.868], [-6.75, 2.25, -6.324], [-11.251, -2.25, -6.324], [-6.75, -6.751, -6.324], [-6.75, -2.25, -6.324], [-2.25, -2.25, -6.324], [-4.5, 2.25, -4.631], [-9.0, -2.25, -4.631], [-4.5, -6.751, -4.631], [-4.5, -2.25, -4.631], [-9.0, 2.25, -4.631], [-9.0, -4.501, -2.94], [-9.0, 0.0, -2.94], [-4.5, -4.501, -2.94], [-4.5, 0.0, -2.94], [0.0, 0.0, -2.94], [-11.251, -4.501, -1.47], [-11.251, 0.0, -1.47], [-6.75, -4.501, -1.47], [-6.75, 0.0, -1.47], [-2.25, 0.0, -1.47], [-6.75, 2.25, 0.0], [-11.251, -2.25, 0.0], [-6.75, -6.751, 0.0], [-6.75, -2.25, 0.0], [-2.25, -2.25, 0.0], [-4.5, 2.25, 1.693], [-9.0, -2.25, 1.693], [-4.5, -6.751, 1.693], [-4.5, -2.25, 1.693], [-9.0, 2.25, 1.693], [-9.0, -4.501, 3.384], [-9.0, 0.0, 3.384], [-4.5, -4.501, 3.384], [-4.5, 0.0, 3.384], [0.0, 0.0, 3.384], [-11.251, -4.501, 4.854], [-11.251, 0.0, 4.854], [-6.75, -4.501, 4.854], [-6.75, 0.0, 4.854], [-2.25, 0.0, 4.854], [-6.75, 2.25, 6.324], [-11.251, -2.25, 6.324], [-6.75, -6.751, 6.324], [-6.75, -2.25, 6.324], [-2.25, -2.25, 6.324], [-4.493, 2.266, 8.016], [-9.011, -2.204, 8.016], [-4.512, -6.669, 8.045], [-4.493, -2.323, 8.007], [-9.001, 2.236, 8.001], [-4.418, -0.039, 9.621], [-13.41, -4.483, 9.623], [-9.084, -4.459, 9.688], [-9.196, 0.028, 9.759], [-4.407, -4.456, 9.865], [-6.745, -0.126, 10.951], [-6.825, -4.633, 11.18], [-2.173, -0.268, 11.178], [-11.27, -4.248, 11.203], [-2.275, -4.534, 11.408], [-6.784, 2.292, 11.658], [-6.345, -6.972, 12.285], [-2.467, -2.418, 12.923], [-5.815, -1.547, 13.612], [-7.217, -3.996, 13.793], [-4.324, 2.073, 14.01], [-4.399, -5.8, 14.16], [-10.076, -2.658, 14.248], [-7.999, 1.758, 14.287], [-1.953, -0.999, 15.256], [-4.029, -1.849, 15.332], [-6.616, -6.236, 15.353], [-9.264, -4.789, 15.407], [-10.234, 1.332, 15.391], [-7.148, -0.325, 15.408], [-12.332, -3.267, 15.427], [-5.302, -4.023, 15.908], [-11.259, -1.019, 15.963], [-5.994, 1.998, 16.006], [-3.236, 0.612, 15.995], [-8.225, -2.516, 16.033], [-8.894, 3.471, 16.033], [-5.386, -7.896, 16.396], [-9.126, -0.409, 16.526], [-6.016, -1.915, 16.549], [-11.232, -4.872, 16.573], [-3.111, -3.455, 16.576], [-8.377, -6.31, 16.774], [-6.021, -5.484, 17.45], [-3.78, -0.988, 17.479], [-6.774, 0.474, 17.486], [-12.004, -2.489, 17.509], [-8.977, -3.957, 17.552], [-9.737, 2.013, 17.536], [-1.565, -0.328, 18.084], [-6.786, -3.349, 18.132], [-7.514, 2.64, 18.141], [-3.824, -4.882, 18.143], [-4.612, 1.14, 18.186], [-9.827, -1.834, 18.173], [-4.962, -7.106, 18.728], [-2.695, -2.595, 18.778], [-10.928, -4.088, 18.796], [-8.69, 0.391, 18.78], [-7.914, -5.591, 18.87], [-5.676, -1.114, 18.789], [-8.63, 4.257, 19.356], [-10.901, -0.239, 19.406], [-5.633, 2.764, 19.438], [-7.878, -1.745, 19.389], [-2.643, 1.247, 19.4], [-4.874, -3.259, 19.416], [-1.945, -1.116, 20.306], [-4.218, -5.654, 20.322], [-7.948, 1.871, 20.322], [-10.203, -2.618, 20.349], [-4.956, 0.364, 20.357], [-7.172, -4.097, 20.36], [-10.157, 1.235, 20.945], [-12.406, -3.282, 20.943], [-7.153, -0.275, 20.953], [-9.389, -4.765, 20.966], [-4.137, -1.779, 20.962], [-6.406, -6.278, 20.962], [-9.026, 3.481, 21.58], [-11.292, -1.021, 21.606], [-6.032, 1.978, 21.62], [-8.274, -2.513, 21.607], [-3.016, 0.468, 21.605], [-5.255, -4.035, 21.619], [-5.323, -7.876, 22.226], [-3.065, -3.373, 22.236], [-11.322, -4.871, 22.218], [-9.086, -0.371, 22.213], [-8.329, -6.382, 22.227], [-6.068, -1.874, 22.219], [-9.758, 2.012, 23.142], [-12.013, -2.505, 23.152], [-6.769, 0.496, 23.151], [-9.011, -3.989, 23.153], [-3.758, -0.996, 23.164], [-6.014, -5.499, 23.166], [-1.56, -0.348, 23.774], [-3.801, -4.855, 23.772], [-7.557, 2.65, 23.757], [-9.816, -1.842, 23.772], [-4.573, 1.152, 23.778], [-6.819, -3.34, 23.763], [-4.934, -7.103, 24.423], [-2.673, -2.598, 24.425], [-10.927, -4.094, 24.422], [-8.696, 0.398, 24.408], [-7.95, -5.596, 24.42], [-5.69, -1.094, 24.423], [-8.625, 4.255, 25.025], [-10.884, -0.247, 25.055], [-5.646, 2.746, 25.054], [-7.891, -1.74, 25.05], [-2.648, 1.248, 25.037], [-4.883, -3.245, 25.016], [-1.931, -1.136, 25.99], [-4.204, -5.629, 25.978], [-7.951, 1.858, 25.947], [-10.188, -2.617, 25.986], [-4.977, 0.377, 25.998], [-7.208, -4.117, 25.958], [-10.126, 1.213, 26.607], [-12.378, -3.268, 26.57], [-7.181, -0.272, 26.618], [-9.397, -4.773, 26.584], [-4.148, -1.766, 26.562], [-6.425, -6.262, 26.564]]}, "structure_relaxed_in_r2scan": {"lattice_angstrom": [[-9.0, 4.501, 0.0], [-4.5, -9.002, 0.0], [1.199, -2.896, 45.664]], "species": ["Ni", "Ni", "Ni", "Ni", "Ni", "Ni", "Si", "Si", "Si", "Si", "Si", "Si", "Si", "Si", "Si", "Si", "Si", "Si", "Ni", "Ni", "Ni", "Ni", "Ni", "Ni", "Ni", "Ni", "Ni", "Ni", "Ni", "Ni", "Se", "Se", "Se", "Cd", "Se", "Se", "Cd", "Se", "Cd", "Cd", "Cd", "Cd", "Te", "Te", "Te", "Te", "Te", "Cd", "Cd", "Cd", "Cd", "Cd", "Se", "Se", "Se", "Se", "Se", "Cd", "Cd", "Cd", "Cd", "Cd", "Te", "Te", "Te", "Te", "Te", "Cd", "Cd", "Cd", "Cd", "Cd", "Se", "Se", "Se", "Se", "Se", "Cd", "Cd", "Cd", "Cd", "Cd", "Te", "Te", "Te", "Te", "Te", "Cd", "Cd", "Cd", "Cd", "Cd", "Se", "Se", "Se", "Se", "Se", "Cd", "Cd", "Cd", "Cd", "Cd", "Te", "Te", "Te", "Te", "Te", "Cd", "Cd", "Cd", "Cd", "Cd", "Se", "Se", "Se", "Se", "Se", "Cd", "Cd", "Cd", "Te", "Cd", "Te", "Te", "Te", "Te", "Si", "Ni", "Ni", "Ni", "Ni", "Ni", "Ni", "Ni", "Ni", "Ni", "Ni", "Ni", "Ni", "Si", "Si", "Si", "Si", "Si", "Si", "Si", "Si", "Si", "Si", "Si", "Si", "Ni", "Ni", "Ni", "Ni", "Ni", "Ni", "Ni", "Ni", "Ni", "Ni", "Ni", "Ni", "Si", "Si", "Si", "Si", "Si", "Si", "Si", "Si", "Si", "Si", "Si", "Si", "Ni", "Ni", "Ni", "Ni", "Ni", "Ni", "Ni", "Ni", "Ni", "Ni", "Ni", "Ni", "Si", "Si", "Si", "Si", "Si", "Si", "Si", "Si", "Si", "Si", "Si", "Si", "Ni", "Ni", "Ni", "Ni", "Ni", "Ni", "Ni", "Ni", "Ni", "Ni", "Ni", "Ni", "Si", "Si", "Si", "Si", "Si", "Si", "Si", "Si", "Si", "Si", "Si", "Si", "Ni", "Ni", "Ni", "Ni", "Ni", "Ni"], "cartesian_positions_angstrom": [[-6.484, -1.131, -18.522], [-5.69, -7.135, -18.486], [-8.712, -5.63, -18.456], [-11.77, -4.145, -18.422], [-9.446, 0.372, -18.413], [-3.476, -2.614, -18.42], [-6.517, -4.956, -17.888], [-9.542, -3.49, -17.832], [-3.5, -6.451, -17.833], [-7.242, 1.03, -17.83], [-4.272, -0.468, -17.829], [-1.279, -1.988, -17.711], [-4.917, 1.897, -16.922], [-1.966, 0.451, -16.876], [-7.25, -2.605, -16.903], [-4.236, -4.05, -16.874], [-10.167, -1.093, -16.856], [-7.991, 3.372, -16.761], [-7.266, -6.47, -16.431], [-5.115, -1.952, -16.423], [-10.275, -5.037, -16.387], [-7.945, -0.501, -16.366], [-4.262, -7.906, -16.301], [-2.062, -3.534, -16.288], [-6.17, -4.239, -15.784], [-9.192, -2.752, -15.728], [-3.163, -5.7, -15.719], [-0.959, -1.121, -15.675], [-6.784, 1.701, -15.694], [-3.934, 0.29, -15.693], [-5.437, -6.28, -14.897], [-11.3, -3.488, -14.798], [-6.125, -0.463, -14.796], [-8.907, 1.337, -14.343], [-7.86, -3.954, -14.138], [-2.421, -0.41, -13.929], [-9.801, -6.076, -13.916], [-2.346, -4.212, -13.911], [-6.741, -2.09, -12.668], [-6.538, -7.193, -12.528], [-11.1, -1.995, -12.527], [-2.355, -2.231, -12.015], [-9.01, -6.739, -11.201], [-8.722, 2.222, -11.143], [-4.357, -6.797, -10.858], [-8.924, -2.137, -10.837], [-4.741, -2.28, -10.719], [-9.007, -4.555, -9.38], [-8.948, 4.347, -9.284], [-4.542, 0.126, -9.265], [-9.017, 0.182, -9.246], [-4.566, -4.599, -9.12], [-11.204, -4.521, -7.812], [-11.258, 0.015, -7.779], [-6.84, -4.524, -7.77], [-6.761, 0.031, -7.772], [-2.244, 0.004, -7.85], [-6.75, 2.25, -6.324], [-11.251, -2.25, -6.324], [-6.75, -6.751, -6.324], [-6.75, -2.25, -6.324], [-2.25, -2.25, -6.324], [-4.5, 2.25, -4.631], [-9.0, -2.25, -4.631], [-4.5, -6.751, -4.631], [-4.5, -2.25, -4.631], [-9.0, 2.25, -4.631], [-9.0, -4.501, -2.94], [-9.0, 0.0, -2.94], [-4.5, -4.501, -2.94], [-4.5, 0.0, -2.94], [0.0, 0.0, -2.94], [-11.251, -4.501, -1.47], [-11.251, 0.0, -1.47], [-6.75, -4.501, -1.47], [-6.75, 0.0, -1.47], [-2.25, 0.0, -1.47], [-6.75, 2.25, 0.0], [-11.251, -2.25, 0.0], [-6.75, -6.751, 0.0], [-6.75, -2.25, 0.0], [-2.25, -2.25, 0.0], [-4.5, 2.25, 1.693], [-9.0, -2.25, 1.693], [-4.5, -6.751, 1.693], [-4.5, -2.25, 1.693], [-9.0, 2.25, 1.693], [-9.0, -4.501, 3.384], [-9.0, 0.0, 3.384], [-4.5, -4.501, 3.384], [-4.5, 0.0, 3.384], [0.0, 0.0, 3.384], [-11.251, -4.501, 4.854], [-11.251, 0.0, 4.854], [-6.75, -4.501, 4.854], [-6.75, 0.0, 4.854], [-2.25, 0.0, 4.854], [-6.75, 2.25, 6.324], [-11.251, -2.25, 6.324], [-6.75, -6.751, 6.324], [-6.75, -2.25, 6.324], [-2.25, -2.25, 6.324], [-4.49, 2.269, 8.008], [-9.009, -2.202, 8.009], [-4.512, -6.669, 8.036], [-4.493, -2.299, 8.007], [-9.004, 2.25, 7.989], [-4.402, -0.022, 9.641], [-13.416, -4.476, 9.624], [-9.091, -4.457, 9.685], [-9.202, 0.04, 9.75], [-4.427, -4.447, 9.85], [-6.75, -0.094, 10.932], [-6.83, -4.616, 11.172], [-2.158, -0.264, 11.199], [-11.274, -4.222, 11.19], [-2.287, -4.559, 11.373], [-6.781, 2.318, 11.633], [-6.364, -6.95, 12.284], [-2.457, -2.486, 12.931], [-5.835, -1.584, 13.63], [-7.23, -4.022, 13.839], [-4.323, 2.078, 14.036], [-4.381, -5.768, 14.198], [-10.065, -2.634, 14.302], [-7.996, 1.783, 14.316], [-1.952, -0.975, 15.152], [-4.02, -1.838, 15.357], [-6.608, -6.234, 15.353], [-9.285, -4.803, 15.417], [-10.227, 1.324, 15.407], [-7.118, -0.301, 15.416], [-12.348, -3.277, 15.435], [-5.308, -4.017, 15.956], [-11.256, -1.033, 16.031], [-5.957, 1.974, 16.062], [-3.239, 0.614, 16.012], [-8.209, -2.518, 16.075], [-8.93, 3.474, 16.07], [-5.411, -7.923, 16.39], [-9.11, -0.394, 16.524], [-6.007, -1.905, 16.556], [-11.256, -4.894, 16.574], [-3.105, -3.452, 16.579], [-8.355, -6.306, 16.782], [-6.025, -5.504, 17.466], [-3.778, -0.992, 17.489], [-6.774, 0.456, 17.505], [-12.02, -2.522, 17.518], [-8.99, -3.978, 17.555], [-9.75, 2.002, 17.537], [-1.563, -0.323, 18.112], [-6.787, -3.349, 18.139], [-7.514, 2.636, 18.149], [-3.812, -4.879, 18.154], [-4.601, 1.141, 18.195], [-9.821, -1.829, 18.171], [-4.954, -7.095, 18.757], [-2.684, -2.592, 18.808], [-10.933, -4.084, 18.818], [-8.689, 0.4, 18.8], [-7.908, -5.593, 18.894], [-5.676, -1.116, 18.818], [-8.634, 4.244, 19.355], [-10.896, -0.25, 19.41], [-5.635, 2.756, 19.433], [-7.882, -1.744, 19.379], [-2.637, 1.244, 19.404], [-4.871, -3.264, 19.406], [-1.939, -1.109, 20.327], [-4.206, -5.644, 20.338], [-7.935, 1.877, 20.331], [-10.198, -2.613, 20.352], [-4.953, 0.374, 20.355], [-7.169, -4.093, 20.361], [-10.148, 1.235, 20.937], [-12.402, -3.287, 20.932], [-7.149, -0.279, 20.946], [-9.388, -4.77, 20.958], [-4.136, -1.784, 20.955], [-6.402, -6.274, 20.964], [-9.017, 3.478, 21.596], [-11.282, -1.028, 21.622], [-6.024, 1.971, 21.637], [-8.273, -2.516, 21.611], [-3.024, 0.469, 21.613], [-5.258, -4.033, 21.627], [-5.317, -7.867, 22.199], [-3.056, -3.37, 22.214], [-11.314, -4.868, 22.203], [-9.076, -0.364, 22.201], [-8.323, -6.371, 22.218], [-6.064, -1.867, 22.203], [-9.756, 2.004, 23.145], [-12.009, -2.518, 23.153], [-6.769, 0.487, 23.16], [-9.016, -3.997, 23.153], [-3.762, -1.011, 23.163], [-6.013, -5.5, 23.175], [-1.564, -0.339, 23.74], [-3.786, -4.862, 23.743], [-7.55, 2.648, 23.74], [-9.81, -1.839, 23.761], [-4.563, 1.147, 23.76], [-6.824, -3.334, 23.739], [-4.929, -7.104, 24.409], [-2.668, -2.601, 24.414], [-10.921, -4.095, 24.415], [-8.692, 0.399, 24.408], [-7.953, -5.594, 24.418], [-5.688, -1.093, 24.42], [-8.632, 4.244, 24.998], [-10.884, -0.255, 25.044], [-5.645, 2.733, 25.043], [-7.892, -1.746, 25.044], [-2.645, 1.245, 25.021], [-4.884, -3.264, 24.985], [-1.929, -1.13, 25.966], [-4.197, -5.627, 25.96], [-7.94, 1.873, 25.949], [-10.183, -2.619, 25.987], [-4.97, 0.377, 25.994], [-7.203, -4.108, 25.951], [-10.12, 1.215, 26.568], [-12.383, -3.273, 26.527], [-7.18, -0.273, 26.592], [-9.391, -4.777, 26.55], [-4.139, -1.783, 26.514], [-6.422, -6.258, 26.528]]}}], "notes_on_the_results": {"notes": ["in cells 1 and 2 the two interfaces together are rich in the semiconductor's anions, as the search could choose among a face's endings and add atoms; a real contact with fewer to draw on could have another barrier", "at electron barriers under 0.14 eV the Fermi level is inside r²SCAN's own conduction band, whose electrons may hold the barrier up", "the search could add or remove atoms at the chemical potentials given, as if from a reservoir, and the interface energy includes what that gained; had the two crystals been their only source, with pure elements left over or the alloy's proportions shifted, the same cells would give 2.00 J/m², or less if those elements reacted in turn", "along (001) this ordered alloy is a stack of pure planes, and the search tried only three of each face's four endings, so which parent compound's layer meets the contact, and a surplus of up to a plane, may come from that limit or from only a slight preference"]}, "run_times": ["structure search with the learned potential PET-MAD, 4 runs (129 to 229 atoms): 810 to 1,828 s each on 16 vCPUs (AMD EPYC, Intel Xeon).", "r²SCAN relaxation in our DFT code, 2 runs (194 to 229 atoms): 166 to 430 s each on 60 vCPUs (AMD EPYC, Intel Xeon).", "r²SCAN single point in our DFT code (194 atoms): 455 s on 60 vCPUs (AMD EPYC).", "r²SCAN single point in our DFT code (229 atoms): 418 s on 60 vCPUs (Intel Xeon)."]}